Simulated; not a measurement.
{"formula": "BaSiF", "space_group": "R-3m", "property": "spin–orbit splittings at the band edges", "method": {"name": "r²SCAN with spin–orbit coupling", "program": "dft", "known_error": "In our tests on 11 semiconductors with no atom heavier than tellurium, r²SCAN's split-off energies were typically 5% under the measured ones (in Carrier and Wei, arXiv:cond-mat/0403409), while its gaps are usually too narrow, and its spin splittings have had only one test against measurement (Sakano et al., arXiv:1205.3005)."}, "notes": ["The bands, and so the gap, were made self-consistent with spin–orbit coupling, with no atom moved.", "The crystal has an inversion, which with time reversal keeps every level twofold, so no band's spins are split.", "Coordinates of k are in the reciprocal axes of the conventional cell."], "caution": "The crystal's structure or ground state is in some doubt; see the notes after the results.", "structure": {"cell": {"a": 4.173, "c": 27.485}, "sites": [["Ba", "6c", 0, 0, 0.0986], ["Si", "6c", 0, 0, 0.3482], ["F", "6c", 0, 0, 0.197]], "relaxed_in": "r²SCAN", "starting_structure": "a calculated one from the Alexandria database"}, "values": {"r²SCAN_gap_without_the_coupling_eV": 0.13, "r²SCAN_gap_with_the_coupling_eV": 0.13, "valence_top_at": "zone-boundary point k = (0, 0, 1.5)", "conduction_bottom_at": "zone-boundary point k = (0, 0.5, 1)", "valence_spin_splitting_meV": 0, "valence_spin_splitting_coefficient_α_eV_Å": 0, "conduction_spin_splitting_meV": 0, "conduction_spin_splitting_coefficient_α_eV_Å": 0}, "ground_state": {"method": "r²SCAN", "program": "dft", "energy_above_hull_meV_per_atom": 78, "magnetic_order": "none"}, "notes_on_the_results": {"notes": ["Without the coupling, neither edge is a threefold level that lies clear of the other bands, so no split-off energy is given.", "The remaining notes are on the crystal's structure and ground state.", "In r²SCAN, a gap as narrow as this crystal's is often half the real one, or less."]}, "run_times": {"this_property": ["r²SCAN+SOC single point with band energies (6 atoms, 121 k-points, with a search for the band edges over many further k-points): 16 s on 16 vCPUs (Intel Xeon)."]}}